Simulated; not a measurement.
{"formula": "Ta4V2Si3C3", "space_group": "C2/c", "property": "relaxed structure and formation energy", "method": {"name": "r²SCAN", "program": "dft", "known_error": "On magnetic metals in our tests, it missed measured formation enthalpies by 0.08 eV per atom and volumes by 2% on average. Its competing phases and elements may have used any of our builds. Put on one zero, their energies agreed within 0.13 meV per atom in nine of ten, but about one magnetic run in fifty ended in another state."}, "notes": ["A learned potential took the relaxation's first steps, and DFT finished it. No distortion of lower symmetry was looked for, except any that an order of spins or orbitals brings, so the crystal may be unstable against one.", "The values with spin–orbit coupling rest on a further run, with no atom moved and the spins started along c. All the others leave it out.", "The hull is built from a list of measured and predicted phases of these elements, in the same method. Most of those were relaxed by a learned potential and then loosely by DFT, which in a few left the potential's cell as it was.", "In our tests the cohesive energies of 22 transition metals missed by 0.4 eV per atom on average, and a compound carries its elements' errors in proportion.", "The states at the Fermi level are averaged over about 0.1 eV.", "A label such as Ta1 counts that element's sites, in the structure's order.", "The formation energy is relative to bcc Ta, bcc V, diamond Si and graphite.", "Our list of phases has no other structure of this formula, so none was compared."], "caution": "Some of these results are doubtful; see the notes after them.", "values": {"formation_energy_eV_per_atom": -0.576, "energy_above_hull_meV_per_atom": 89, "cohesive_energy_eV_per_atom": 7.08, "band_gap_eV": 0.0, "states_at_fermi_level_per_eV_per_atom": 0.45, "unenhanced_sommerfeld_coefficient_mJ_per_K2_per_mol_of_atoms": 1.05, "density_g_per_cm3": 10.2, "volume_Å3_per_atom": 12.83, "magnetic_order": "antiferromagnetic", "kind_of_order_is_decided_in_this_method": false, "net_moment_μB_per_formula_unit": 0.0, "formation_energy_with_spin_orbit_eV_per_atom": -0.575, "band_gap_with_spin_orbit_eV": 0.0, "states_at_fermi_level_with_spin_orbit_per_eV_per_atom": 0.44, "dimensions_of_bonding": 3, "is_polar": false, "nearest_neighbours_Å": {"V–C": 2.07, "Ta–C": 2.17, "V–Si": 2.54}, "neighbours": {"Ta1 and Ta2": "3 C at 2.17 to 2.19 Å, 3 Si at 2.66 to 2.67 Å, 4 V at 2.90 to 3.12 Å and 5 Ta at 3.05 to 3.11 Å", "V": "3 C at 2.07 Å, 3 Si (2 at 2.54 and 1 at 2.55 Å), 1 V at 2.76 Å and 8 Ta (2 at 2.90, 4 at 3.11 and 2 at 3.12 Å)", "Si1 and Si2": "2 V at 2.54 to 2.55 Å, 2 Si at 2.66 Å and 4 Ta at 2.66 to 2.67 Å", "C1": "2 V at 2.07 Å and 4 Ta at 2.18 Å [CV₂Ta₄ octahedron, angles 86 to 94°]", "C2": "2 V at 2.07 Å and 4 Ta (2 at 2.17, 1 at 2.18 and 1 at 2.19 Å) [CV₂Ta₄ octahedron, angles 83 to 94°]"}, "lowest_mixture_of_other_formulas": [{"formula": "Ta3V2Si3C", "space_group": "P6_3/mcm", "share_of_atoms": 0.637, "formation_energy_eV_per_atom": -0.7, "structure_is_from": "our own calculations"}, {"formula": "TaC", "space_group": "Fm-3m", "share_of_atoms": 0.242, "formation_energy_eV_per_atom": -0.688, "structure_is_from": "the Materials Project"}, {"formula": "SiC", "space_group": "P6_3mc", "share_of_atoms": 0.075, "formation_energy_eV_per_atom": -0.3, "structure_is_from": "the Materials Project"}, {"formula": "V6C5", "space_group": "P3_112", "share_of_atoms": 0.046, "formation_energy_eV_per_atom": -0.662, "structure_is_from": "the Materials Project"}], "energy_above_that_mixture_meV_per_atom": 89}, "structure": {"cell": {"a": 9.316, "b": 5.386, "c": 12.659, "beta": 104.18}, "sites": [["Ta", "8f", 0.1166, 0.0838, 0.1004], ["Ta", "8f", 0.2168, 0.0833, 0.3996], ["V", "8f", 0.0552, 0.4164, 0.9148], ["Si", "4e", 0, 0.8687, 0.25], ["Si", "8f", 0.143, 0.4402, 0.2505], ["C", "4c", 0.25, 0.25, 0], ["C", "8f", 0.0829, 0.2515, 0.5]], "relaxed_in": "r²SCAN", "before_relaxation": {"source": "a calculated one from the Open Quantum Materials Database", "space_group": "C2/c", "cell": {"a": 9.344, "b": 5.401, "c": 12.728, "beta": 104.11}, "sites": [["Ta", "8f", 0.1163, 0.0836, 0.1], ["Ta", "8f", 0.2171, 0.0834, 0.4], ["V", "8f", 0.0557, 0.4164, 0.9155], ["Si", "4e", 0, 0.8693, 0.25], ["Si", "8f", 0.1433, 0.4396, 0.2507], ["C", "4c", 0.25, 0.25, 0], ["C", "8f", 0.0828, 0.2512, 0.5]]}}, "notes_on_the_results": {"notes": ["Through its 3 C, each Ta shares edges with 2 Ta and 1 V, and corners with 5 Ta (Ta–C–Ta 91 to 180°) and 4 V. Through its 3 C, V shares edges with 2 Ta and 1 V, and corners with 8 Ta and 1 V (V–C–V 180°). That count leaves out Si.", "The magnetic order is undecided, since the lowest states are too close to rank with confidence. DFT often gives a metal weak moments that the real one lacks, so this one's may not be real."]}, "run_times": {"relaxation_and_ground_state": ["The learned potential PET-OMat, first guess at the structure, which DFT may not use (24 atoms): 8 s on 4 vCPUs (AMD EPYC).", "r²SCAN single point, 15 runs: from 9 s (24 atoms, 36 k-points, spin-polarised) to 94 s (48 atoms, 144 k-points, spin-polarised) on 16 vCPUs, summing to 11 min.", "r²SCAN relaxation, 3 runs (spin-polarised): from 40 s (24 atoms, 144 k-points, 5 steps) to 77 s (48 atoms, 144 k-points, 4 steps) on 16 vCPUs (AMD EPYC), summing to 2.8 min.", "r²SCAN single point with band energies (48 atoms, 144 k-points, bands at 128 k-points, spin-polarised): 2.3 min on 16 vCPUs (AMD EPYC).", "r²SCAN single point with density of states (48 atoms, 36 k-points, 288-point k-mesh for the density of states, spin-polarised): 79 s on 16 vCPUs (AMD EPYC).", "r²SCAN+SOC single point with density of states (48 atoms, 36 k-points, 288-point k-mesh for the density of states): 4.2 min on 16 vCPUs (AMD EPYC).", "Together these used 5.7 vCPU-hours."]}}